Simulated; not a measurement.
{"fragment": "COOH", "formula": "CHO2", "face": "Al₃Ti(110)", "about": "Part of a network of reactions for the thermal atomic layer deposition of Al3Ti on itself. The slab was cut from the crystal at rev-vdW-DF2's lattice (a = 3.833, c = 8.610 Å), and is 8.1 Å thick, with its lowest 57% of atoms held and Al outermost. In rev-vdW-DF2 it had the lowest surface energy of 23 endings of 9 low-index faces that aren't polar, each in its smallest cell, at chemical potentials midway between those of the film's equilibria with its two neighbouring solids. In rev-vdW-DF2's tests of this slab with Cl, CO and an adatom, a finer k-mesh than the energies' moved an energy of adsorption by up to 0.03 eV (1.9%), a wider cell (where the site was the same) by 0.007 eV (0.5%), and more held layers by 0.07 eV (4.5%), where the percentages are of those energies' mean size.", "method": "Plane-wave PAW DFT. rev-vdW-DF2 made the structures and vibrations, from starts that learned potentials proposed, and r²SCAN+rVV10, optB88-vdW and RPBE are single points on those structures. optB88-vdW is close kin to rev-vdW-DF2, so their agreement shows little, and RPBE has no dispersion, so it binds large fragments too weakly. A star marks what is adsorbed. Each fragment is alone in its cell on a clean face, where a film that grows is crowded and rough. Energies are electronic, with no zero-point energy unless they say so. The slab is Al66Ti18, with its lowest 48 atoms held, in a cell of 1.40 nm² by 25 Å, with a dipole correction. Its k-mesh is 2×2 shifted for structures and 3×3 shifted for energies, which are extrapolated from a Gaussian smearing of 0.2 eV. Each energy had a search for lower electronic states. rev-vdW-DF2's also tested for a magnet, and the other methods have spin only where it found one. Free molecules and solids were relaxed in rev-vdW-DF2 too, in cells and meshes of their own, and each method has one cutoff for them and the slab. Atoms count as bonded within 1.22 times the sum of their covalent radii plus 0.1 Å, and hollows of different stacking aren't told apart. Wavenumbers are with the slab held still, so by the reduced mass the stretch of a bond to one of its atoms is too low, by up to about half where that atom is much the lighter.", "search": "The learned potential PET-MAD relaxed 112 starts, which were made by docking it at random sites. It then tried 64 changes to the lowest. Another learned potential relaxed 144 more starts. DFT relaxed 3 of the proposed structures.", "known_errors": ["Against 9 binding energies of H, O and small molecules on Ru, Rh and Ir, derived from measurements, the mean absolute error was 0.33 eV (29% of the mean size) in rev-vdW-DF2, 0.49 (43%) in r²SCAN+rVV10, 0.33 (29%) in optB88-vdW and 0.29 (25%) in RPBE. In rev-vdW-DF2, all of them were too strong. RPBE's error is mostly that of NH₃ and two alkanes, which it binds too weakly or not at all. In rev-vdW-DF2, 7 differences between them of over 0.2 eV (0.61 on average) were 25% off, and 100% had the right sign. So rev-vdW-DF2 missed our pass mark (0.2 eV and 25%, with differences under 50% off and 85% right in sign). Trends between faces are barely tested. No measured case had a halogen, a precursor or a large ligand, or was on Mo or a compound.", "A random 75 early fragments were searched again, about three times as hard and from another seed. In rev-vdW-DF2 that found a state over 0.1 eV lower (3% of a mean formation energy) in 6 of them, by at most 0.8 eV. The larger ones among them had had about 50 to 65 starts on PET-MAD, where later ones have 112."], "first_starts_that_became_something_else_on_PET-MAD": {"CO* + OH*": 20, "COH* + O*": 1}, "formation_energy_eV": {"reaction": "2 H2O(g) + CH4(g) → COOH* + 3.5 H2(g)", "rev-vdW-DF2": 1.42, "r²SCAN+rVV10": 1.63, "optB88-vdW": 1.28, "RPBE": 2.04, "range": "0.76 eV, 48% of their mean size (0.35 eV without RPBE)", "signs": "agree"}, "in_rev-vdW-DF2": {"bonded": "O to 1 Al; C to 1 Al", "bonds_to_the_slab_Å": {"O1–Al(s)": [1.91], "C2–Al(s)": [2.06]}, "own_bonds_Å": {"O1–C2": 1.27, "C2–O3": 1.33, "O3–H4": 0.98}, "bader_charge_e": -0.96, "bader_charges_e": {"O1": -1.31, "C2": 0.86, "O3": -1.07, "H4": 0.57}, "work_function_eV": {"clean": 4.3, "with_it": 4.29}, "largest_move_of_a_slab_atom_Å": 0.14, "poses_and_their_eV_above_it_on_the_structures_mesh": [["O to 1 Al; C to 1 Al", 0.0], ["O to 2 Al; C to 2 Al and 1 Ti", 0.04], ["O to 1 Al; C to 1 Al and 1 Ti", 0.19]], "structure_Å": "O1 0.00 0.00 1.89; C2 -1.27 -0.01 1.89; O3 -1.80 0.00 3.12; H4 -2.78 0.01 3.02; Al(s) 0.66 -0.01 0.10; Al(s) -2.22 -0.03 0.07"}, "run_times": ["a search for a fragment's poses with the learned potential PET-MAD (88 atoms): 876 s on 16 vCPUs (Intel Xeon).", "relaxations with a learned potential, and not DFT (88 atoms): 18 s on one shared H100.", "rev-vdW-DF2 relaxation of a slab, 4 runs (84 to 88 atoms): 22 to 162 s each on 16 vCPUs (AMD EPYC, Intel Xeon).", "rev-vdW-DF2 single point on a slab, with a search for lower electronic states, 4 runs (84 to 88 atoms): 16 to 257 s each on 16 vCPUs (AMD EPYC, Intel Xeon).", "r²SCAN+rVV10 single point on a slab, with a search for lower electronic states, 2 runs (84 to 88 atoms): 87 to 95 s each on 16 vCPUs (AMD EPYC).", "optB88-vdW single point on a slab, with a search for lower electronic states, 2 runs (84 to 88 atoms): 23 to 60 s each on 16 vCPUs (AMD EPYC, Intel Xeon).", "RPBE single point on a slab, with a search for lower electronic states, 2 runs (84 to 88 atoms): 21 to 52 s each on 16 vCPUs (AMD EPYC, Intel Xeon).", "rev-vdW-DF2 force constants of an adsorbate by finite differences in the DFT code (88 atoms): 371 s on 16 vCPUs (Intel Xeon)."]}